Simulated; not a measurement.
{"formula": "Ba2GaSn3", "space_group": "Cm", "property": "orbital make-up of the electronic states", "method": {"name": "r²SCAN, with Löwdin's projections of the states", "program": "our DFT code", "known_error": "In our tests on 61 crystals, our DFT code and VASP agreed within 0.05 eV on a centre and 1 point on a share nine times in ten, but another choice of orbitals often changes a share by 10 to 60% of itself, and typically moves a centre by 0.1 eV, or by 0.3 for an early metal's d and 0.7 for a metal's p."}, "notes": ["Our DFT code projects the states on free atoms' orbitals, made orthogonal by Löwdin's method, and our own script averages over energy, so counts and shares are approximate.", "A shell's centre is the mean energy of the middle 80% of its filled states, over all its element's atoms, and its marks are the means around their 10% and 90% points. Its count includes its share of the bonds, so a formally empty shell has one too.", "Energies are from the Fermi level, and states are counted down to −17 eV. A shell may have gaps between its marks, so its centre is a mean and needn't be a level. Weight in a distant band can pull a mark far out, and the centre too.", "Densities of states are of both spins, and are converged to about 5%, except beside narrow peaks and in dips. Those at the Fermi level are averaged over about 0.1 eV, so beside a steep edge they take in its tail.", "The rest of the states lies in shells that aren't named, such as most elements' outer s, or in no orbital, as between the atoms. Most metals' empty p shells aren't projected on, so their neighbours' counts and shares take in part of that weight.", "The empty d shell of Ba is projected on for the shares, and not for the counts.", "The d shell of Ba is wide enough to take in part of the neighbours' states, so its weight at the Fermi level can be too high.", "These states are calculated without spin–orbit coupling, which would split Ba 5p and Sn 5p."], "values": {"filled_shells": {"Ba 5p": {"electrons_per_atom": 6.0, "centre_eV": -13.93, "lower_mark_eV": -14.1, "upper_mark_eV": -13.7}, "Ga 4s": {"electrons_per_atom": 1.4, "centre_eV": -6.07, "lower_mark_eV": -8.7, "upper_mark_eV": -2.5}, "Ga 4p": {"electrons_per_atom": 2.5, "centre_eV": -2.45, "lower_mark_eV": -8.1, "upper_mark_eV": -0.5}, "Sn 5s": {"electrons_per_atom": 1.5, "centre_eV": -7.36, "lower_mark_eV": -9.3, "upper_mark_eV": -3.8}, "Sn 5p": {"electrons_per_atom": 3.1, "centre_eV": -2.36, "lower_mark_eV": -6.7, "upper_mark_eV": -0.7}}, "states_at_the_fermi_level_per_eV_per_atom": 0.43, "mean_states_per_eV_per_atom_in_ranges_from_the_fermi_level": {"−1.5 to 0 eV": 0.46, "−0.3 to 0 eV": 0.44, "0 to 0.3 eV": 0.36, "0 to 1.5 eV": 0.34}, "shares_at_the_fermi_level_percent": {"Ba 5d": 37, "Sn 5p": 36, "Ga 4p": 15, "Sn 5s": 3, "Ga 4s": 2, "the rest": 6}, "states_at_the_fermi_level_per_eV_per_atom_of_its_element": {"Ba 5d": 0.48, "Ga 4s": 0.065, "Ga 4p": 0.4, "Sn 5s": 0.023, "Sn 5p": 0.32}}, "structure": {"cell": {"a": 13.53, "b": 4.649, "c": 8.065, "beta": 126.5}, "sites": [["Ba", "2a", 0, 0, 0], ["Ba", "2a", 0.4919, 0, 0.4991], ["Ga", "2a", 0.192, 0, 0.8651], ["Sn", "2a", 0.2842, 0, 0.6391], ["Sn", "2a", 0.7014, 0, 0.3718], ["Sn", "2a", 0.776, 0, 0.0972]], "relaxed_in": "r²SCAN", "starting_structure": "a calculated one from the Alexandria database"}, "ground_state": {"method": "r²SCAN", "program": "our DFT code", "energy_above_hull_meV_per_atom": 18, "magnetic_order": "none"}, "notes_on_the_results": {"notes": ["Within 1.5 eV of the Fermi level the density of states, per eV and atom and averaged over about 0.1 eV, is highest (0.65) at −1.00 eV. It stays above half of that from −2.83 to +0.23 eV, which reaches beyond those 1.5 eV. Within 1.5 eV of the Fermi level it is lowest (0.17) at +0.65 eV."]}, "run_times": {"this_property": ["Our DFT code, r²SCAN single point with density of states, 2 runs (6 atoms, 9×9×9 k-mesh, 16×16×16 k-mesh for the density of states): 2.1 to 2.2 min each on 16 vCPUs (AMD EPYC).", "Of these, the runs added for the analysis of the shells (methods run: r²SCAN) used 36 vCPU-minutes.", "Of these, the runs added for the analysis of the Fermi level (methods run: r²SCAN) used 34 vCPU-minutes.", "A calculation may also rest on runs that weren't added for it."]}}